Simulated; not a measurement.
{"formula": "Cs2AgBiBr6", "space_group": "Fm-3m", "property": "relaxed structure and ground state", "method": {"name": "r²SCAN+rVV10", "program": "dft", "spin_orbit_shift_from": {"band gap": "r²SCAN+rVV10+SOC", "formation energy": "r²SCAN+rVV10+SOC"}, "in_general": "The crystal is relaxed with density functional theory in a plane-wave PAW code, using r²SCAN+rVV10, with spin. That is r²SCAN, a meta-GGA functional, with the nonlocal rVV10 term for dispersion forces. DFT starts from a learned potential's guess (PET-MAD or PET-OMat) where that lies near the starting structure, and from the starting structure too where the guess goes far. A few collinear magnetic orders are tried wherever a moment survives, and the relaxation keeps the starting symmetry unless such an order lowers it. All this is at 0 K, for perfectly ordered crystals, without zero-point energy, spin–orbit coupling or a Hubbard U."}, "structure": {"cell": {"a": 11.236}, "sites": [["Cs", "8c", 0.25, 0.25, 0.25], ["Ag", "4a", 0, 0, 0], ["Bi", "4b", 0.5, 0.5, 0.5], ["Br", "24e", 0.2472, 0, 0]], "relaxed_in": "r²SCAN+rVV10", "starting_structure": "a calculated one from the Materials Project", "before_relaxation": {"space_group": "Fm-3m", "cell": {"a": 11.488}, "sites": [["Cs", "8c", 0.25, 0.25, 0.25], ["Ag", "4a", 0, 0, 0], ["Bi", "4b", 0.5, 0.5, 0.5], ["Br", "24e", 0.2492, 0, 0]]}}, "values": {"volume_Å3_per_atom": 35.46, "density_g_per_cm3": 4.97, "formation_energy_eV_per_atom": -1.302, "cohesive_energy_eV_per_atom": 2.92, "band_gap_eV": 1.6, "least_direct_gap_eV": 2.68, "formation_energy_with_spin_orbit_eV_per_atom": -1.265, "band_gap_with_spin_orbit_eV": 1.32, "magnetic_order": "none"}, "notes_on_the_results": {"notes": ["Relaxed Cs₂AgBiBr₆: space group Fm-3m, 10 atoms in the primitive cell, 35.46 Å³ per atom, 4.97 g/cm³", "Neighbours: Cs has 12 Br at 3.97 Å [CsBr₁₂ cuboctahedron]. Ag has 6 Br at 2.78 Å [AgBr₆ octahedron]. Bi has 6 Br at 2.84 Å [BiBr₆ octahedron]. Br has 1 Ag at 2.78 Å, 1 Bi at 2.84 Å (Ag–Br–Bi 180°) and 4 Cs at 3.97 Å.", "Formation energy: −1.302 eV per atom, from bcc Cs (space group Im-3m), fcc Ag (space group Fm-3m), rhombohedral Bi (space group R-3m) and solid Br₂ (space group Cmce).", "Magnetism: no moments survive from a start with parallel spins.", "Band gap (r²SCAN+rVV10): 1.60 eV, indirect, from X to L. The least direct gap is 2.68 eV, at a point near k = (0.73, 0.52, 0.26). Here k is in the reciprocal axes of the conventional cell.", "Band gap in r²SCAN+rVV10, with spin–orbit coupling: 1.32 eV, against 1.60 eV without it. With it the least direct gap is 1.92 eV.", "In r²SCAN+rVV10 the coupling raises the formation energy by 0.037 eV per atom, to −1.265."]}, "run_times": {"this_calculation": ["r²SCAN+rVV10 single point, 2 runs (10 atoms): 20 s (16 k-points) and 66 s (3×3×3 k-mesh, spin-polarised) on 4 vCPUs (Intel Xeon).", "r²SCAN+rVV10 relaxation (10 atoms, 3×3×3 k-mesh, 5 steps): 57 s on 4 vCPUs (Intel Xeon).", "r²SCAN+rVV10 relaxation (10 atoms, 5×5×5 k-mesh, 2 steps): 10 s on 16 vCPUs (Intel Xeon).", "r²SCAN+rVV10 single point with band energies, 5 runs (10 atoms, 3×3×3 k-mesh): from 20 s (bands at 11 k-points) to 41 s (bands at 22 k-points) on 4 vCPUs (Intel Xeon), summing to 2.4 min.", "r²SCAN+rVV10+SOC single point with band energies, 2 runs (10 atoms, 16 k-points): 22 s (bands at 8 k-points) and 3.0 min (with a search for the band edges over many further k-points) on 16 vCPUs (Intel Xeon).", "Together these used 76 vCPU-minutes."]}}